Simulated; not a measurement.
{"material": "P-31m Ta₂N(11-2-1) on P6₃/mmc Cr₂AlC(0001)", "family": "joints between two conductors", "design": {"substrate": "Cr2AlC", "film": "Ta2N", "fit": 1}, "method": "One abrupt interface between two stoichiometric slabs in vacuum, at 0 K, with the film strained to the substrate. Indices are on the axes of each space group's standard setting. Each crystal was relaxed beforehand in r²SCAN+rVV10 in VASP. The learned potential PET-MAD ranked its faces and endings, and with D3 chose the arrangement, and but for magnetic metals and some other magnets set the film's thinning and inner displacements and each slab's far face, which DFT holds as they are. r²SCAN+rVV10 in our DFT code (PAW, 480 eV, dipole correction) relaxed up to 6 Å on each side of the interface, and the same atoms of each slab alone, for up to three pairs of endings. The values are those of the pair with the highest work of separation less the cost of its two cuts, which is the potential's less what the bare slabs gain in DFT.", "check_against_measurements": {"summary": "The works were compared with published values for 30 pairs. The 6 pairs of solid elements, whose values rest on estimated surface energies, were 0.27 J/m² off (root mean square), but the 24 of a metal on a carbide, nitride or boride, mostly measured as liquid drops and then raised by 28% (the median by which the solid metals' calculated surface energies exceed their liquids' measured surface tensions), were 1.3 J/m² too high on average, and their differences hardly beat predicting none (1.15 against 1.26 J/m²). The work functions of 41 faces, nearly all of elements, were 0.31 eV off, and 0.11 eV too low on average. Works between other compounds, and the distance, are unchecked. About a fifth of the library was added after this comparison: most of its magnets, ordered alloys and semimetals, every crystal of over 24 atoms, and those with Pr, Nd or a noble gas.", "properties": {"work of separation": {"bar": "missed, with an error in a change of 1.18 J/m², against a bar of 0.45 and 1.44 for predicting no change", "least_change_taken_as_resolved": "1.45 J/m²"}, "contact potential": {"bar": "missed, with an error in a change of 0.41 eV, against a bar of 0.30 and 0.82 for predicting no change", "least_change_taken_as_resolved": "0.45 eV"}}}, "warnings": ["Nothing tests whether the two crystals would react, or whether this interface could be grown. Other faces, endings or oxygen contents can give very different values."], "substrate": {"formula": "Cr2AlC", "space_group": "P6_3/mmc", "lattice_lengths_A": [2.824, 2.824, 12.603], "face": "(0001)", "cells_in_the_ending": 1, "outer_planes_before_relaxing": "Cr, C at 1.1 Å, Cr at 2.1 Å", "bare_work_function_eV": 4.71}, "film": {"formula": "Ta2N", "space_group": "P-31m", "lattice_lengths_A": [5.279, 5.279, 4.923], "face": "(11-2-1)", "cells_in_the_ending": 1, "outer_planes_before_relaxing": "Ta₃N₂, Ta₃ at 0.4 Å, N at 1.3 Å, Ta₃N₂ at 2.4 Å", "note": "The lattice lengths are the unstrained crystal's, and the bare levels the strained film's.", "bare_work_function_eV": 4.35}, "fit": "2 cells of Ta₂N(11-2-1) on 15 of Cr₂AlC(0001), with [2-1-13] along [5-4-10], in 103.6 Å² and 210 atoms; the film is strained by +3.7% and −2.2% in the plane and −0.2% along its normal", "values": {"work_of_separation_J_per_m2": 4.89, "shortest_distance_across_A": 2.16, "contact_potential_eV": -0.36}, "standard_errors": {}, "definitions": {"work_of_separation_J_per_m2": "The energy to part the interface into two relaxed slabs, with the film still strained.", "shortest_distance_across_A": "The shortest distance between an atom of the substrate and one of the film.", "contact_potential_eV": "The film's work function less the substrate's, on the bare faces that join."}, "search": ["the learned potential PET-MAD, with D3's dispersion, relaxed 64 placings of 4 pairs of endings, and has a work of separation of 5.10 J/m² for this one", "Cr₂AlC ends, before relaxing and in one cell of its face, in Cr, C at 1.1 Å, Cr at 2.1 Å", "Ta₂N ends, before relaxing and in one cell of its face, in Ta₃N₂, Ta₃ at 0.4 Å, N at 1.3 Å, Ta₃N₂ at 2.4 Å"], "other_endings": ["in the same DFT with Ta₂N ending in N, Ta₃N₂ at 1.1 Å, Ta₃ at 1.3 Å, N at 2.3 Å, which ranks 0.49 J/m² behind: contact potential −0.48 eV and work of separation 4.41 J/m² (its joined cell's furthest atom, of N, moved 0.30 Å)", "in the same DFT with Cr₂AlC ending in Al, Cr at 2.1 Å, which ranks 1.22 J/m² behind: contact potential −0.14 eV and work of separation 3.63 J/m² (its joined cell's furthest atom, of Al, moved 0.23 Å)"], "bonding": "shortest distance across 2.16 Å (N–Cr, the film's atom first); contacts within 1.17 times their covalent radii and 0.7 Å of both atoms' shortest: N–Cr 1.9 per nm² at 2.16–2.18 Å, Ta–Cr 29.0 per nm² at 2.43–3.14 Å", "structure": {"cell_A": [[-1.412, 7.338, 0.0], [-14.121, 0.0, 0.0], [0.0, 0.0, 38.4]], "symbols": "Al Cr C Cr Al Cr C Cr Al Cr C Cr Al Cr C Cr Al Cr C Cr Al Cr C Cr Al Cr C Cr Al Cr C Cr Al Cr C Cr Al Cr C Cr Al Cr C Cr Al Cr C Cr Al Cr C Cr Al Cr C Cr Al Cr C Cr Al Cr C Cr Al Cr C Cr Al Cr C Cr Al Cr C Cr Al Cr C Cr Al Cr C Cr Al Cr C Cr Al Cr C Cr Al Cr C Cr Al Cr C Cr Al Cr C Cr Al Cr C Cr Al Cr C Cr Al Cr C Cr Al Cr C Cr N Ta Ta Ta N N Ta Ta Ta N Ta Ta Ta N N Ta Ta Ta N Ta Ta Ta N N Ta Ta Ta N Ta Ta Ta N N Ta Ta Ta N Ta Ta Ta N N Ta Ta Ta N Ta Ta Ta N N Ta Ta Ta N Ta Ta Ta N N Ta Ta Ta N Ta Ta Ta N N Ta Ta Ta N Ta Ta Ta N N Ta Ta Ta N Ta Ta Ta N N Ta Ta Ta", "substrate_atoms": 120, "positions_from_the_learned_potential_A": [[-11.3, 1.64, 7.6], [-9.88, 0.82, 9.78], [-11.3, 0.0, 10.84], [-11.3, 1.63, 11.92], [-9.88, 0.79, 14.0], [-11.27, 1.57, 16.09], [-12.68, 7.25, 17.13], [-9.85, 0.7, 18.24], [-12.71, 4.08, 7.6], [-11.3, 3.26, 9.78], [-12.71, 2.45, 10.84], [-12.71, 4.08, 11.92], [-11.29, 3.24, 14.01], [-12.72, 4.0, 16.09], [-12.7, 2.39, 17.18], [-11.25, 3.16, 18.22], [-14.13, 6.53, 7.6], [-12.71, 5.71, 9.78], [-14.12, 4.9, 10.84], [-14.12, 6.52, 11.92], [-12.71, 5.68, 13.99], [-14.11, 6.46, 16.06], [-14.1, 4.84, 17.16], [-12.7, 5.63, 18.26], [-8.48, 1.64, 7.6], [-7.06, 0.82, 9.78], [-8.47, 0.0, 10.84], [-8.47, 1.63, 11.92], [-7.04, 0.81, 14.02], [-8.46, 1.62, 16.08], [-9.91, 7.27, 17.12], [-7.18, 0.84, 18.23], [-9.89, 4.08, 7.6], [-8.47, 3.26, 9.78], [-9.88, 2.45, 10.84], [-9.88, 4.08, 11.92], [-8.46, 3.26, 14.01], [-9.84, 4.02, 16.11], [-9.84, 2.38, 17.18], [-8.45, 3.24, 18.34], [-11.3, 6.53, 7.6], [-9.88, 5.71, 9.78], [-11.3, 4.9, 10.84], [-11.3, 6.52, 11.92], [-9.86, 5.69, 14.01], [-11.3, 6.44, 16.06], [-11.32, 4.79, 17.15], [-9.94, 5.63, 18.2], [-5.65, 1.64, 7.6], [-4.24, 0.82, 9.78], [-5.65, 0.0, 10.84], [-5.65, 1.63, 11.92], [-4.24, 0.83, 14.04], [-5.63, 1.67, 16.18], [-5.65, 0.09, 17.33], [-4.21, 1.03, 18.47], [-7.07, 4.08, 7.6], [-5.65, 3.26, 9.78], [-7.06, 2.45, 10.84], [-7.06, 4.08, 11.92], [-5.65, 3.28, 14.03], [-7.06, 4.15, 16.15], [-7.09, 2.48, 17.18], [-5.73, 3.35, 18.31], [-8.48, 6.53, 7.6], [-7.06, 5.71, 9.78], [-8.47, 4.9, 10.84], [-8.47, 6.52, 11.92], [-7.05, 5.73, 14.03], [-8.42, 6.52, 16.15], [-8.46, 4.9, 17.25], [-7.14, 5.84, 18.48], [-2.83, 1.64, 7.6], [-1.41, 0.82, 9.78], [-2.82, 0.0, 10.84], [-2.82, 1.63, 11.92], [-1.43, 0.83, 14.02], [-2.85, 1.67, 16.18], [-2.84, 0.09, 17.31], [-1.34, 0.85, 18.31], [-4.24, 4.08, 7.6], [-2.82, 3.26, 9.78], [-4.24, 2.45, 10.84], [-4.24, 4.08, 11.92], [-2.85, 3.27, 14.03], [-4.28, 4.15, 16.16], [-4.24, 2.55, 17.26], [-2.78, 3.36, 18.3], [-5.65, 6.53, 7.6], [-4.24, 5.71, 9.78], [-5.65, 4.9, 10.84], [-5.65, 6.52, 11.92], [-4.26, 5.73, 14.03], [-5.68, 6.61, 16.24], [-5.69, 4.99, 17.3], [-4.22, 5.78, 18.33], [-14.13, 1.64, 7.6], [-12.71, 0.82, 9.78], [-14.12, 0.0, 10.84], [-14.12, 1.63, 11.92], [-12.71, 0.81, 14.0], [-14.14, 1.64, 16.09], [-15.53, 7.32, 17.13], [-12.68, 0.73, 18.15], [-1.42, 4.08, 7.6], [-14.12, 3.26, 9.78], [-1.41, 2.45, 10.84], [-1.41, 4.08, 11.92], [-14.13, 3.26, 14.0], [-1.41, 4.06, 16.1], [-1.39, 2.47, 17.21], [-14.09, 3.24, 18.35], [-2.83, 6.53, 7.6], [-1.41, 5.71, 9.78], [-2.82, 4.9, 10.84], [-2.82, 6.52, 11.92], [-1.44, 5.71, 14.01], [-2.88, 6.58, 16.12], [-2.84, 4.94, 17.17], [-1.4, 5.68, 18.18], [-7.22, 2.35, 30.8], [-1.54, 3.57, 29.99], [-6.79, 5.98, 29.9], [-3.43, 1.2, 29.84], [-1.78, 5.78, 30.04], [-3.64, 3.36, 30.0], [-3.82, 5.55, 29.57], [-5.74, 3.19, 29.71], [-0.55, 0.69, 29.74], [-5.32, 6.82, 28.69], [-5.38, 0.8, 27.79], [-3.52, 3.29, 27.71], [-1.65, 5.7, 27.72], [-5.6, 3.02, 27.57], [-0.42, 0.59, 27.57], [-7.7, 2.8, 27.38], [-2.49, 0.32, 27.38], [-5.79, 5.22, 27.36], [-2.07, 4.05, 26.38], [-3.5, 5.31, 25.42], [-0.21, 0.43, 25.42], [-5.39, 2.85, 25.41], [-2.29, 0.17, 25.21], [-5.6, 5.06, 25.22], [-5.8, 7.26, 25.05], [-7.69, 4.83, 25.03], [-2.51, 2.38, 25.06], [-5.84, 1.2, 24.08], [-7.28, 2.45, 23.07], [-5.4, 4.88, 23.09], [-3.48, 7.33, 23.07], [-7.49, 4.64, 22.88], [-2.28, 2.19, 22.86], [-2.53, 4.38, 22.72], [-4.36, 1.89, 22.75], [-7.68, 6.85, 22.76], [-3.95, 5.65, 21.74], [-5.43, 6.83, 20.76], [-2.16, 1.98, 20.67], [-7.3, 4.41, 20.71], [-4.21, 1.65, 20.57], [-7.49, 6.62, 20.58], [-6.26, 1.58, 20.48], [-2.47, 6.49, 20.47], [-4.34, 3.91, 20.48], [-14.28, 2.35, 30.8], [-8.6, 3.57, 29.99], [-13.85, 5.98, 29.9], [-10.49, 1.2, 29.84], [-8.84, 5.78, 30.04], [-10.7, 3.36, 30.0], [-10.89, 5.55, 29.57], [-12.8, 3.19, 29.71], [-7.61, 0.69, 29.74], [-12.39, 6.82, 28.69], [-12.44, 0.8, 27.79], [-10.58, 3.29, 27.71], [-8.71, 5.7, 27.72], [-12.67, 3.02, 27.57], [-7.48, 0.59, 27.57], [-0.64, 2.8, 27.38], [-9.55, 0.32, 27.38], [-12.85, 5.22, 27.36], [-9.13, 4.05, 26.38], [-10.56, 5.31, 25.42], [-7.27, 0.43, 25.42], [-12.45, 2.85, 25.41], [-9.35, 0.19, 25.22], [-12.65, 5.07, 25.22], [-12.85, 7.29, 25.07], [-14.75, 4.82, 25.04], [-9.56, 2.4, 25.06], [-12.9, 1.24, 24.1], [-14.33, 2.51, 23.05], [-12.47, 4.99, 23.08], [-9.19, 0.07, 23.07], [-14.55, 4.69, 22.88], [-9.36, 2.28, 22.86], [-9.6, 4.48, 22.7], [-11.44, 2.04, 22.78], [-14.76, 6.9, 22.82], [-11.06, 5.83, 21.69], [-12.55, 7.11, 20.68], [-9.26, 2.09, 20.66], [-14.42, 4.7, 20.67], [-11.36, 2.0, 20.66], [-14.6, 6.87, 20.74], [-13.41, 1.63, 20.5], [-9.53, 6.57, 20.44], [-11.64, 4.14, 20.52]], "relaxed_positions_A": [[-11.3, 1.64, 7.6], [-9.88, 0.82, 9.78], [-11.3, 0.0, 10.84], [-11.3, 1.63, 11.92], [-9.88, 0.81, 13.97], [-11.28, 1.6, 16.02], [-12.68, 7.29, 17.06], [-9.86, 0.74, 18.15], [-12.71, 4.08, 7.6], [-11.3, 3.26, 9.78], [-12.71, 2.45, 10.84], [-12.71, 4.08, 11.92], [-11.29, 3.26, 13.98], [-12.73, 4.03, 16.03], [-12.7, 2.41, 17.11], [-11.26, 3.21, 18.09], [-14.13, 6.53, 7.6], [-12.71, 5.71, 9.78], [-14.12, 4.9, 10.84], [-14.12, 6.52, 11.92], [-12.72, 5.68, 13.97], [-14.12, 6.49, 16.02], [-14.1, 4.86, 17.11], [-12.7, 5.67, 18.17], [-8.48, 1.64, 7.6], [-7.06, 0.82, 9.78], [-8.47, 0.0, 10.84], [-8.47, 1.63, 11.92], [-7.03, 0.81, 14.0], [-8.45, 1.64, 16.03], [-9.92, 7.3, 17.06], [-7.18, 0.85, 18.18], [-9.89, 4.08, 7.6], [-8.47, 3.26, 9.78], [-9.88, 2.45, 10.84], [-9.88, 4.08, 11.92], [-8.45, 3.27, 13.99], [-9.84, 4.05, 16.05], [-9.84, 2.41, 17.1], [-8.46, 3.24, 18.27], [-11.3, 6.53, 7.6], [-9.88, 5.71, 9.78], [-11.3, 4.9, 10.84], [-11.3, 6.52, 11.92], [-9.85, 5.7, 13.99], [-11.3, 6.47, 16.0], [-11.33, 4.83, 17.06], [-9.95, 5.67, 18.12], [-5.65, 1.64, 7.6], [-4.24, 0.82, 9.78], [-5.65, 0.0, 10.84], [-5.65, 1.63, 11.92], [-4.25, 0.83, 14.03], [-5.63, 1.67, 16.16], [-5.66, 0.09, 17.29], [-4.23, 0.97, 18.39], [-7.07, 4.08, 7.6], [-5.65, 3.26, 9.78], [-7.06, 2.45, 10.84], [-7.06, 4.08, 11.92], [-5.66, 3.27, 14.02], [-7.06, 4.14, 16.13], [-7.1, 2.48, 17.14], [-5.72, 3.33, 18.25], [-8.48, 6.53, 7.6], [-7.06, 5.71, 9.78], [-8.47, 4.9, 10.84], [-8.47, 6.52, 11.92], [-7.04, 5.72, 14.01], [-8.41, 6.53, 16.12], [-8.47, 4.9, 17.21], [-7.13, 5.83, 18.43], [-2.83, 1.64, 7.6], [-1.41, 0.82, 9.78], [-2.82, 0.0, 10.84], [-2.82, 1.63, 11.92], [-1.44, 0.83, 14.0], [-2.85, 1.66, 16.15], [-2.84, 0.07, 17.26], [-1.35, 0.85, 18.27], [-4.24, 4.08, 7.6], [-2.82, 3.26, 9.78], [-4.24, 2.45, 10.84], [-4.24, 4.08, 11.92], [-2.86, 3.27, 14.02], [-4.28, 4.13, 16.13], [-4.24, 2.54, 17.23], [-2.79, 3.35, 18.24], [-5.65, 6.53, 7.6], [-4.24, 5.71, 9.78], [-5.65, 4.9, 10.84], [-5.65, 6.52, 11.92], [-4.27, 5.73, 14.02], [-5.69, 6.59, 16.2], [-5.69, 4.98, 17.26], [-4.24, 5.76, 18.29], [-14.13, 1.64, 7.6], [-12.71, 0.82, 9.78], [-14.12, 0.0, 10.84], [-14.12, 1.63, 11.92], [-12.72, 0.81, 13.98], [-14.15, 1.64, 16.07], [-15.53, 7.33, 17.11], [-12.69, 0.77, 18.08], [-1.42, 4.08, 7.6], [-14.12, 3.26, 9.78], [-1.41, 2.45, 10.84], [-1.41, 4.08, 11.92], [-14.14, 3.25, 13.98], [-1.41, 4.07, 16.07], [-1.4, 2.47, 17.17], [-14.08, 3.25, 18.3], [-2.83, 6.53, 7.6], [-1.41, 5.71, 9.78], [-2.82, 4.9, 10.84], [-2.82, 6.52, 11.92], [-1.45, 5.71, 13.99], [-2.88, 6.57, 16.1], [-2.83, 4.94, 17.14], [-1.41, 5.69, 18.12], [-7.21, 2.35, 30.7], [-1.52, 3.56, 29.9], [-6.78, 5.97, 29.81], [-3.42, 1.19, 29.75], [-1.76, 5.77, 29.95], [-3.63, 3.35, 29.9], [-3.81, 5.54, 29.48], [-5.73, 3.18, 29.61], [-0.54, 0.68, 29.65], [-5.31, 6.81, 28.6], [-5.37, 0.8, 27.69], [-3.51, 3.28, 27.62], [-1.64, 5.69, 27.63], [-5.59, 3.01, 27.48], [-0.41, 0.58, 27.48], [-7.69, 2.79, 27.28], [-2.47, 0.31, 27.29], [-5.78, 5.21, 27.27], [-2.05, 4.04, 26.29], [-3.49, 5.3, 25.32], [-0.2, 0.42, 25.32], [-5.37, 2.85, 25.32], [-2.29, 0.17, 25.12], [-5.59, 5.05, 25.12], [-5.8, 7.24, 24.95], [-7.68, 4.81, 24.94], [-2.52, 2.37, 24.96], [-5.83, 1.18, 23.99], [-7.29, 2.44, 23.02], [-5.38, 4.84, 22.99], [-3.48, 7.32, 22.97], [-7.48, 4.61, 22.79], [-2.29, 2.19, 22.78], [-2.53, 4.38, 22.64], [-4.39, 1.91, 22.64], [-7.68, 6.82, 22.67], [-3.96, 5.66, 21.66], [-5.43, 6.82, 20.65], [-2.16, 1.98, 20.6], [-7.3, 4.37, 20.64], [-4.21, 1.65, 20.44], [-7.48, 6.57, 20.45], [-6.27, 1.55, 20.43], [-2.48, 6.49, 20.36], [-4.33, 3.94, 20.36], [-14.27, 2.35, 30.7], [-8.58, 3.56, 29.9], [-13.84, 5.97, 29.81], [-10.48, 1.19, 29.75], [-8.82, 5.77, 29.95], [-10.69, 3.35, 29.9], [-10.87, 5.54, 29.48], [-12.79, 3.18, 29.61], [-7.6, 0.68, 29.65], [-12.37, 6.81, 28.6], [-12.43, 0.8, 27.69], [-10.57, 3.28, 27.62], [-8.7, 5.69, 27.63], [-12.65, 3.01, 27.48], [-7.47, 0.58, 27.48], [-0.63, 2.79, 27.28], [-9.53, 0.31, 27.29], [-12.84, 5.21, 27.27], [-9.11, 4.04, 26.29], [-10.55, 5.3, 25.32], [-7.26, 0.42, 25.32], [-12.43, 2.85, 25.32], [-9.35, 0.18, 25.12], [-12.65, 5.05, 25.11], [-12.85, 7.26, 24.97], [-14.74, 4.81, 24.95], [-9.56, 2.39, 24.97], [-12.88, 1.2, 24.01], [-14.33, 2.47, 22.99], [-12.46, 4.93, 22.97], [-9.18, 0.04, 22.97], [-14.56, 4.65, 22.8], [-9.36, 2.25, 22.78], [-9.6, 4.45, 22.64], [-11.45, 2.03, 22.69], [-14.78, 6.88, 22.72], [-11.06, 5.81, 21.61], [-12.54, 7.08, 20.59], [-9.26, 2.08, 20.56], [-14.4, 4.66, 20.6], [-11.35, 1.95, 20.61], [-14.59, 6.82, 20.66], [-13.41, 1.64, 20.39], [-9.54, 6.56, 20.35], [-11.63, 4.12, 20.38]], "largest_force_eV_per_A": 0.024}, "run_times": ["structure search with the learned potential PET-MAD and D3 (210 atoms): 557 s on 16 vCPUs (AMD EPYC).", "r²SCAN+rVV10 relaxation of a slab in our DFT code, 7 runs (90 to 210 atoms): 41 to 744 s each on 16 vCPUs (AMD EPYC).", "r²SCAN+rVV10 single point of a slab in our DFT code, 7 runs (90 to 210 atoms): 18 to 257 s each on 16 vCPUs (AMD EPYC, Intel Xeon)."]}